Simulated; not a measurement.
{"formula": "Cs2KYbF6", "space_group": "Fm-3m", "property": "Bader charges", "method": {"name": "r²SCAN, with Bader's analysis of the density", "program": "our DFT code", "known_error": "In our tests on over 100 crystals, our DFT code's and VASP's mean charges of an element differed by 0.01 e in the median, and by about 0.3 e at most, in perchlorates, where our DFT code's match a calculation with all the electrons."}, "notes": ["A Bader charge is not an oxidation state: in a salt it's usually smaller, and in an alloy it also counts how the atoms share the space.", "Our own script averages the atoms' charges, and gives any maximum of the density on a bond between two like atoms of a non-metal or metalloid to those atoms.", "The values leave out spin–orbit coupling.", "The remaining notes are on the crystal's structure and ground state.", "r²SCAN binds trivalent Yb too weakly, by about 0.6 eV for each Yb atom beyond its usual error, and divalent YbCl₂ by 0.4, in our tests against measurement. It also puts Yb's filled 4f levels too high, which narrows the gap of a compound of divalent Yb or closes it.", "Beside the open 4f shell of trivalent Ce, Eu or Yb, the gap in r²SCAN usually opens at the 4f levels, and was 4 to 8 times too narrow in our tests on five oxides.", "With spin–orbit coupling a gap in r²SCAN is usually too narrow, so it needn't be nearer the real one than the gap without.", "r²SCAN can choose the wrong magnetic order, or give one to a crystal that really has none."], "caution": "The crystal's structure or ground state is in some doubt; see the notes after the results.", "structure": {"cell": {"a": 9.378}, "sites": [["Cs", "8c", 0.25, 0.25, 0.25], ["K", "4a", 0, 0, 0], ["Yb", "4b", 0.5, 0.5, 0.5], ["F", "24e", 0.2722, 0, 0]], "relaxed_in": "r²SCAN", "starting_structure": "a guess, made by putting other elements into another crystal's structure, and relaxing or resizing it with learned potentials"}, "values": {"mean_charges_e": {"Cs": 0.92, "K": 0.89, "Yb": 2.29, "F": -0.84}, "mean_basin_volumes_Å3": {"Cs": 36.3, "K": 18.1, "Yb": 11.9, "F": 17.3}}, "ground_state": {"method": "r²SCAN", "program": "our DFT code", "energy_above_hull_meV_per_atom": 0, "magnetic_order": "ferromagnetic", "kind_of_order_is_decided_in_this_method": false}, "notes_on_the_results": {"notes": ["The remaining notes are on the crystal's structure and ground state.", "The magnetic order is undecided, since the lowest states are too close to rank with confidence.", "A distortion to a lower symmetry shifts atoms by up to 0.02 Å, which is averaged out in the structure that is given."]}, "run_times": {"this_property": ["Our DFT code, r²SCAN single point with Bader charges (10 atoms, 6×6×6 k-mesh, spin-polarised): 71 s on 4 vCPUs (Intel Xeon)."]}}